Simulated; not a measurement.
{"material": "amorphous SiO₂/largely crystalline HfO₂ with an oxide layer of Ga", "family": "dipole layers between amorphous silica and largely crystalline hafnia", "design": {"dopant": "Ga", "codopant": null, "share": 50}, "added_cations_1e14_per_cm2": {"Ga": 7.26}, "method": "Learned potentials made this structure. NEP89 quenched the two films, and PET-MAD relaxed them, and then, with every mass set to 25 u, melted the middle of the stack at 5000 K, held it at 3200 K for 4.5 ps, cooled it to 1400 K in 9 ps and then to 100 K, and relaxed it. r²SCAN at 500 eV (PAW, Γ point, dipole correction) then relaxed it for up to 12 steps, towards 0.12 eV/Å. Atoms tagged 0 stayed where the potentials put them, and those tagged 2 moved as one body. The undoped stacks' and crystalline oxides' values were calculated beforehand in the DFT code, with the same PAW files. A threshold shift is the vacuum step of a blank, which is the same stack with a layer of HfO₂, less this stack's.", "check_against_measurements": "This method missed its check: for six elements, differences between mean shifts were 0.32 V off, where 0.25 was allowed and predicting no change gives 0.44. That supports a large change's direction, and not its size. The other quantities are unchecked. No measured shift was compared for Ga.", "limits": "There is no silicon channel, gate metal or fixed charge, and the layer was put at the interface by hand. The potentials have no explicit long-range electrostatics. PET-MAD's energies favour large dipoles more than r²SCAN's do, so it probably exaggerates differences between layers. The slab's free faces can set its gap. The melt's height is fixed by an assumed volume for each oxide, which the added thickness mostly repeats.", "note": "This is one small glass. Its step scatters from glass to glass by 0.6 to 1.2 V, depending on the layer, so only the mean of many is a prediction. A state's shares are as the DFT code divides it among the atoms, and another division would give other shares.", "zero_of_the_shifts": "The blank only adds HfO₂ to HfO₂, which should shift nothing, yet its vacuum step lies 0.26 ± 0.05 V from that of the stack with no layer, for an unknown cause. So the zero of these shifts is unsure by about that much, and those from the blank were mostly more negative than the measured ones.", "threshold_shift_of_all_cells_V": {"mean": 0.137, "standard_error": 0.067, "cells": 128, "mean_from_the_stack_with_no_layer": 0.402}, "r2SCAN": {"vacuum_step_hafnia_less_silica_eV": -2.178, "slab_gap_eV": 3.751, "highest_filled_state_shares": {"Si": 0.03, "O": 0.95, "Hf": 0.0, "Ga": 0.01}, "lowest_empty_state_shares": {"Si": 0.01, "O": 0.55, "Hf": 0.21, "Ga": 0.23}, "threshold_shift_V": 1.326, "largest_force_left_eV_per_angstrom": 0.205, "dopants": {"Ga": {"effective_coordination_number": 4.03, "oxygen_bond_angstrom": 1.87, "share_of_its_oxygens_on_Si": 0.21, "share_of_its_oxygens_on_Hf": 0.71}}, "Si_O_Si_bridges": 44, "oxygens_on_one_Si": 8, "O_O_bonds": 0}, "structure_from_the_learned_potentials": {"cell_angstrom": [10.5, 10.5, 29.0], "elements": "Si O Si O O O O O O Si O O O O Si Si O Si O Si O O O O Si O Si Si O O Si O O Si Si Si O O O Si O Si O O O Si Si Si Si O O O O O O O O O O O Si Si O O Si O O Si O O O O O O O Hf Hf O O Hf O O O Hf O O Hf O Hf O O Hf O Hf O O Hf Hf O O Hf O O Hf O O O O Hf Hf Hf O O O O O Hf O Hf O O O O O O O O Hf Hf O O O Hf Hf Hf O O O O O O Hf Hf O O O O O Ga Ga O O Ga O O O Ga O O Ga Ga O Ga Ga", "tags": "00010100001101010001111001111001111101100101001000011001000111011110001111212111112121212121211111221211212122221112212222211211122122121222122211111111111111111111", "positions_angstrom": [[9.522, 5.212, 6.658], [1.116, 10.161, 7.868], [8.882, 2.516, 6.651], [2.796, 9.85, 11.811], [2.77, 6.05, 5.825], [7.942, 4.045, 12.969], [8.828, 3.955, 5.874], [6.67, 3.954, 9.224], [2.35, 8.626, 5.943], [1.227, 9.735, 6.279], [2.437, 4.741, 13.015], [9.949, 5.668, 12.65], [7.623, 1.512, 6.384], [1.67, 8.496, 9.792], [9.323, 7.994, 6.598], [3.416, 4.51, 9.393], [2.025, 3.406, 5.563], [4.542, 7.228, 9.108], [2.175, 1.933, 7.614], [2.946, 9.357, 10.264], [7.882, 0.651, 10.98], [0.757, 1.336, 10.042], [2.476, 2.277, 11.791], [5.944, 7.46, 8.29], [6.15, 8.318, 6.91], [4.258, 8.391, 10.197], [10.452, 7.146, 12.206], [0.101, 8.23, 9.53], [3.031, 0.217, 9.387], [8.635, 5.38, 8.025], [1.447, 2.0, 6.156], [7.491, 8.686, 10.667], [6.011, 2.318, 11.188], [7.759, 7.986, 12.137], [8.595, 5.077, 11.938], [0.927, 1.689, 11.67], [1.71, 0.561, 5.436], [4.205, 3.134, 9.602], [6.897, 8.611, 13.397], [3.375, 7.465, 6.394], [9.518, 6.581, 5.815], [6.563, 0.971, 11.877], [7.717, 8.217, 6.49], [4.412, 5.756, 9.716], [3.365, 7.484, 8.019], [2.111, 4.739, 6.539], [1.888, 3.829, 11.838], [8.258, 4.146, 9.001], [6.875, 0.624, 7.55], [3.033, 4.495, 7.835], [9.944, 7.774, 8.104], [9.303, 8.239, 12.634], [0.389, 0.682, 12.808], [5.924, 9.937, 7.002], [8.842, 2.826, 8.249], [9.834, 9.566, 10.018], [4.935, 7.755, 5.938], [0.576, 4.932, 7.038], [10.242, 9.147, 5.909], [8.957, 10.364, 15.184], [8.283, 9.954, 9.974], [5.737, 2.701, 9.636], [5.98, 1.523, 8.542], [10.332, 7.034, 10.58], [4.044, 10.213, 12.784], [8.836, 4.455, 10.468], [7.566, 6.389, 11.9], [1.67, 0.915, 8.766], [10.326, 1.927, 6.279], [8.086, 10.448, 8.395], [0.337, 3.228, 11.905], [2.166, 4.569, 10.407], [4.024, 8.845, 13.79], [1.358, 7.536, 12.822], [1.438, 4.633, 23.56], [7.172, 4.581, 14.694], [8.444, 6.078, 22.03], [1.493, 6.328, 19.795], [3.382, 5.925, 18.002], [10.252, 7.749, 19.303], [1.278, 9.269, 15.281], [1.415, 1.349, 19.917], [6.686, 2.242, 21.554], [10.082, 2.209, 19.428], [1.432, 2.189, 23.497], [4.92, 6.293, 19.989], [3.187, 3.485, 23.136], [10.262, 6.381, 17.819], [6.688, 3.492, 23.14], [10.398, 4.027, 18.701], [4.941, 9.883, 23.556], [3.26, 1.998, 19.336], [10.185, 7.485, 21.539], [7.082, 10.09, 14.776], [8.453, 0.987, 19.96], [8.448, 4.832, 16.174], [4.914, 9.908, 17.372], [1.433, 9.942, 17.291], [6.691, 10.212, 21.743], [8.444, 9.89, 23.554], [6.653, 1.904, 19.365], [3.191, 4.956, 21.744], [5.892, 6.011, 14.516], [6.735, 7.445, 19.485], [10.188, 10.211, 21.733], [4.919, 0.926, 19.916], [3.186, 2.235, 21.549], [8.288, 8.728, 19.291], [4.942, 0.826, 22.034], [10.191, 8.739, 23.122], [1.439, 0.823, 22.022], [10.18, 2.239, 21.543], [5.016, 3.297, 18.949], [2.307, 3.259, 18.07], [8.518, 6.271, 19.87], [8.44, 2.197, 23.506], [4.942, 6.074, 22.033], [10.104, 0.959, 17.942], [3.193, 8.737, 23.127], [6.702, 7.49, 21.548], [3.195, 7.483, 21.544], [3.193, 10.208, 21.736], [4.935, 4.635, 23.564], [5.896, 8.631, 16.053], [3.257, 6.74, 15.038], [1.441, 7.442, 23.492], [1.551, 8.847, 19.277], [1.423, 5.162, 17.987], [8.603, 5.042, 18.075], [8.451, 7.446, 23.505], [6.69, 4.963, 21.751], [10.136, 9.033, 17.676], [8.439, 0.83, 22.028], [1.44, 6.069, 22.026], [3.226, 7.65, 19.232], [4.934, 2.192, 23.51], [8.002, 3.285, 18.866], [4.946, 7.443, 23.503], [8.44, 4.64, 23.561], [10.19, 4.956, 21.74], [5.456, 0.555, 15.791], [6.696, 8.74, 23.132], [10.187, 3.486, 23.132], [1.442, 9.883, 23.547], [6.139, 3.108, 15.231], [3.467, 3.275, 15.352], [6.61, 5.892, 18.1], [6.885, 0.361, 18.001], [4.976, 5.072, 18.549], [2.276, 8.12, 14.227], [1.392, 4.599, 16.003], [1.19, 1.172, 15.895], [5.048, 7.532, 14.797], [5.357, 10.36, 11.834], [6.928, 1.048, 13.443], [3.238, 0.69, 17.788], [4.78, 2.021, 14.845], [5.144, 8.645, 19.029], [3.837, 0.997, 13.694], [1.954, 2.761, 16.254], [8.695, 10.239, 18.23], [3.167, 8.712, 17.353], [0.168, 0.201, 14.55], [2.778, 4.968, 14.746]]}, "structure_after_r2SCAN": {"cell_angstrom": [10.5, 10.5, 29.0], "elements": "Si O Si O O O O O O Si O O O O Si Si O Si O Si O O O O Si O Si Si O O Si O O Si Si Si O O O Si O Si O O O Si Si Si Si O O O O O O O O O O O Si Si O O Si O O Si O O O O O O O Hf Hf O O Hf O O O Hf O O Hf O Hf O O Hf O Hf O O Hf Hf O O Hf O O Hf O O O O Hf Hf Hf O O O O O Hf O Hf O O O O O O O O Hf Hf O O O Hf Hf Hf O O O O O O Hf Hf O O O O O Ga Ga O O Ga O O O Ga O O Ga Ga O Ga Ga", "tags": "00010100001101010001111001111001111101100101001000011001000111011110001111212111112121212121211111221211212122221112212222211211122122121222122211111111111111111111", "positions_angstrom": [[9.522, 5.212, 6.658], [1.116, 10.161, 7.868], [8.882, 2.516, 6.651], [2.88, 9.837, 11.818], [2.77, 6.05, 5.825], [7.953, 3.948, 12.858], [8.828, 3.955, 5.874], [6.67, 3.954, 9.224], [2.35, 8.626, 5.943], [1.227, 9.735, 6.279], [2.594, 4.737, 12.812], [9.971, 5.624, 12.621], [7.623, 1.512, 6.384], [1.697, 8.486, 9.795], [9.323, 7.994, 6.598], [3.41, 4.501, 9.38], [2.025, 3.406, 5.563], [4.542, 7.228, 9.108], [2.175, 1.933, 7.614], [2.965, 9.356, 10.258], [7.993, 0.655, 10.954], [0.72, 1.349, 10.002], [2.47, 2.204, 11.749], [5.944, 7.46, 8.29], [6.15, 8.318, 6.91], [4.28, 8.399, 10.188], [10.509, 7.08, 12.151], [0.132, 8.218, 9.511], [3.027, 0.228, 9.403], [8.635, 5.38, 8.025], [1.447, 2.0, 6.156], [7.564, 8.667, 10.623], [6.071, 2.315, 11.172], [7.836, 7.934, 12.061], [8.631, 5.027, 11.892], [0.908, 1.666, 11.622], [1.71, 0.561, 5.436], [4.219, 3.143, 9.626], [6.967, 8.548, 13.325], [3.375, 7.465, 6.394], [9.518, 6.581, 5.815], [6.66, 0.968, 11.815], [7.717, 8.217, 6.49], [4.375, 5.765, 9.738], [3.365, 7.484, 8.019], [2.111, 4.739, 6.539], [1.917, 3.772, 11.759], [8.258, 4.146, 9.001], [6.875, 0.624, 7.55], [3.033, 4.495, 7.835], [9.944, 7.774, 8.104], [9.368, 8.18, 12.604], [0.347, 0.598, 12.691], [5.924, 9.937, 7.002], [8.842, 2.826, 8.249], [9.891, 9.562, 10.011], [4.935, 7.755, 5.938], [0.576, 4.932, 7.038], [10.242, 9.147, 5.909], [9.186, 10.21, 15.259], [8.345, 9.948, 9.943], [5.746, 2.701, 9.631], [5.98, 1.523, 8.542], [10.356, 6.996, 10.531], [4.206, 10.208, 12.686], [8.905, 4.413, 10.436], [7.614, 6.345, 11.828], [1.67, 0.915, 8.766], [10.326, 1.927, 6.279], [8.086, 10.448, 8.395], [0.361, 3.202, 11.93], [2.095, 4.482, 10.304], [4.254, 8.829, 13.648], [1.446, 7.448, 12.69], [1.873, 4.416, 23.137], [7.421, 4.479, 14.655], [8.878, 5.86, 21.607], [1.934, 6.111, 19.421], [3.804, 5.732, 17.6], [10.638, 7.561, 18.877], [1.59, 9.227, 15.004], [1.845, 1.154, 19.517], [7.121, 2.025, 21.131], [10.471, 1.932, 19.021], [1.866, 1.972, 23.074], [5.357, 6.034, 19.57], [3.621, 3.268, 22.713], [10.678, 6.149, 17.475], [7.123, 3.275, 22.718], [10.832, 3.774, 18.34], [5.376, 9.666, 23.134], [3.69, 1.852, 18.947], [10.62, 7.268, 21.116], [7.246, 10.012, 14.727], [8.846, 0.801, 19.591], [8.985, 4.657, 15.815], [5.241, 9.827, 17.262], [1.846, 9.794, 17.007], [7.126, 9.995, 21.32], [8.878, 9.672, 23.131], [7.135, 1.661, 18.901], [3.626, 4.739, 21.322], [6.131, 5.915, 14.535], [7.156, 7.228, 19.036], [10.622, 9.994, 21.31], [5.355, 0.65, 19.376], [3.62, 2.018, 21.126], [8.666, 8.494, 18.628], [5.376, 0.609, 21.611], [10.626, 8.521, 22.7], [1.873, 0.606, 21.599], [10.614, 2.022, 21.12], [5.453, 3.093, 18.592], [2.76, 3.102, 17.686], [8.926, 6.074, 19.476], [8.874, 1.98, 23.083], [5.376, 5.857, 21.61], [10.567, 0.612, 17.604], [3.627, 8.52, 22.704], [7.136, 7.273, 21.125], [3.629, 7.266, 21.121], [3.628, 9.991, 21.313], [5.37, 4.418, 23.142], [6.232, 8.54, 15.896], [3.532, 6.701, 14.762], [1.875, 7.224, 23.069], [1.932, 8.632, 18.933], [1.835, 4.953, 17.646], [9.059, 4.816, 17.716], [8.885, 7.229, 23.082], [7.125, 4.745, 21.328], [10.642, 8.698, 17.177], [8.874, 0.613, 21.605], [1.875, 5.852, 21.603], [3.636, 7.423, 18.867], [5.368, 1.975, 23.087], [8.469, 3.011, 18.372], [5.381, 7.225, 23.08], [8.875, 4.423, 23.138], [10.624, 4.739, 21.317], [5.633, 0.435, 15.61], [7.131, 8.522, 22.71], [10.621, 3.269, 22.709], [1.876, 9.666, 23.124], [6.483, 2.99, 15.378], [3.851, 3.268, 15.02], [7.048, 5.654, 17.671], [7.376, 0.162, 17.494], [5.397, 4.847, 18.1], [2.529, 8.044, 13.952], [1.711, 4.483, 15.682], [1.483, 1.124, 15.596], [5.337, 7.499, 14.591], [5.492, 10.333, 11.7], [7.022, 1.015, 13.398], [3.563, 0.553, 17.44], [5.178, 1.973, 14.65], [5.53, 8.424, 18.778], [4.071, 1.017, 13.565], [2.326, 2.67, 15.845], [9.151, 9.9, 17.33], [3.591, 8.564, 17.064], [0.398, 0.112, 14.424], [3.117, 4.935, 14.488]]}, "run_times": ["melt and quench of 2 cells with the learned potential PET-MAD, 64 runs (164 atoms): 2,658 to 6,344 s each on 4 vCPUs (AMD EPYC, Intel Xeon).", "r²SCAN relaxation, 128 runs (164 atoms): 89 to 1,094 s each on 16 vCPUs (AMD EPYC, Intel Xeon).", "HSE06 single point, 4 runs (164 atoms): 358 to 728 s each on 16 vCPUs (AMD EPYC, Intel Xeon)."]}